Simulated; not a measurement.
{"formula": "Sb2Te2Se", "space_group": "Pnma", "property": "relaxed structure and formation energy", "method": {"name": "r²SCAN+rVV10", "program": "dft"}, "notes": ["A learned potential took the relaxation's first steps, and DFT finished it. No distortion of lower symmetry was looked for, except any that an order of spins or orbitals brings, so the crystal may be unstable against one.", "The values with spin–orbit coupling rest on a further run, with no atom moved. All the others leave it out.", "The hull is built from a list of measured and predicted phases of these elements, in the same method. Most of those were relaxed by a learned potential and then loosely by DFT, which in a few left the potential's cell as it was.", "A label such as Sb1 counts that element's sites, in the structure's order.", "The formation energy is relative to rhombohedral Sb, trigonal Te and trigonal Se.", "Without spin–orbit coupling, a narrow gap in r²SCAN+rVV10 of a compound of Sb, Te, Hg or Tl can be too wide as well as too narrow."], "caution": "Some of these results are doubtful; see the notes after them.", "values": {"formation_energy_eV_per_atom": -0.101, "energy_above_hull_meV_per_atom": 93, "cohesive_energy_eV_per_atom": 2.76, "band_gap_eV": 0.34, "gap_is_direct": false, "least_direct_gap_eV": 0.42, "density_g_per_cm3": 5.61, "volume_Å3_per_atom": 34.2, "magnetic_order": "none", "formation_energy_with_spin_orbit_eV_per_atom": -0.096, "band_gap_with_spin_orbit_eV": 0.32, "least_direct_gap_with_spin_orbit_eV": 0.34, "dimensions_of_bonding": 3, "is_polar": false, "nearest_neighbours_Å": {"Sb–Se": 2.59, "Sb–Te": 2.85}, "neighbours": {"Sb1": "2 Se at 2.59 and 3.32 Å and 4 Te (1 at 2.90, 2 at 3.10 and 1 at 3.39 Å)", "Sb2": "1 Se at 2.59 Å and 5 Te at 2.85 to 3.46 Å", "Te1": "5 Sb at 2.90 to 3.42 Å", "Te2": "4 Sb (1 at 2.85, 2 at 3.10 and 1 at 3.46 Å)", "Se": "3 Sb (2 at 2.59 and 1 at 3.32 Å, the nearest two 105° apart)"}, "lowest_mixture_of_other_formulas": [{"formula": "Sb4Te3Se3", "space_group": "Cm", "share_of_atoms": 0.667, "formation_energy_eV_per_atom": -0.214, "structure_is_from": "the Materials Project"}, {"formula": "Sb2Te3", "space_group": "R-3m", "share_of_atoms": 0.333, "formation_energy_eV_per_atom": -0.128, "structure_is_from": "the Materials Project"}], "energy_above_that_mixture_meV_per_atom": 85}, "measured": ["Measured on Sb2Te2Se (alloy, R-3m): band gap 0.42 eV (98 K, FTIR).", "Measured on Sb2Te2Se (alloy, R-3m): band gap 0.24 eV (300 K, infrared transmission).", "Measured on Sb2Te2Se (R-3m): band gap 0.34 eV (296 K, optical transmission).", "Measured on Sb2Te2Se (alloy, R-3m): band gap 0.38 eV (4.2 K, infrared transmission).", "Measured on Sb2Te2Se (R-3m): volume 30.32 Å³/atom (302 K, diffraction)."], "structure": {"cell": {"a": 9.836, "b": 6.062, "c": 11.473}, "sites": [["Sb", "4c", 0.087, 0.25, 0.2377], ["Sb", "4c", 0.1648, 0.25, 0.5894], ["Te", "4c", 0.3799, 0.25, 0.0819], ["Te", "4c", 0.4332, 0.25, 0.6841], ["Se", "4c", 0.2833, 0.25, 0.3881]], "relaxed_in": "r²SCAN+rVV10", "before_relaxation": {"source": "a calculated one from the Alexandria database", "space_group": "Pnma", "cell": {"a": 9.894, "b": 6.122, "c": 12.141}, "sites": [["Sb", "4c", 0.1105, 0.25, 0.2491], ["Sb", "4c", 0.1616, 0.25, 0.5838], ["Te", "4c", 0.3869, 0.25, 0.0907], ["Te", "4c", 0.4137, 0.25, 0.7023], ["Se", "4c", 0.2994, 0.25, 0.4001]]}}, "notes_on_the_results": {"notes": ["With a gap as narrow as this crystal's, r²SCAN+rVV10 can put the wrong valley lowest, as it does in Ge.", "Through its 4 Te and 2 Se, Sb1 shares edges with 7 Sb, and corners with 4 Sb (Sb–Se/Te–Sb 143 to 177°). Through its 5 Te and 1 Se, Sb2 shares edges with 7 Sb, and corners with 6 Sb (Sb–Se/Te–Sb 143 to 177°).", "The crystal lies 93 meV per atom above another structure of this formula, a measured one (COD 9007591) in space group R-3m, whose strongest bonds, judged by their lengths, form layers. That structure has a formation energy of −0.194 eV per atom and 32.1 Å³ per atom, and is listed with 5 atoms in its primitive cell. On its own mesh of k-points, that structure's gap is 0.4 eV in r²SCAN+rVV10 (a full calculation, which looks between those k-points, may find it up to 1 eV narrower, or closed).", "No moments survive from a start with parallel spins.", "The band gap is indirect, from a point near k = (0.02, 0.47, 0) to the zone-boundary point k = (0, 0.5, 0.5). At their nearest, the two edges' k-points lie 0.28 Å⁻¹ apart. The least direct gap lies at a point near k = (0.46, 0.42, 0). Here k is in the reciprocal axes of the conventional cell.", "Spin–orbit coupling changes the gap by at most a third, and on average narrows the direct gaps by under a third of the least one, so the bands are taken not to be inverted by it. Its band edges weren't searched for again with spin–orbit coupling, so its gap with that may be too wide."], "on_the_method": {"known_error": "On compounds with a large volume per atom in our tests, it missed measured formation enthalpies by 0.06 eV per atom and volumes by 1.7% on average. Its competing phases and elements may have used any of our builds. Put on one zero, their energies agreed within 0.13 meV per atom in nine of ten, but about one magnetic run in fifty ended in another state."}}, "run_times": {"relaxation_and_ground_state": ["The learned potential PET-MAD, first guess at the structure, which DFT may not use (20 atoms): 14 s on 4 vCPUs (AMD EPYC).", "r²SCAN+rVV10 single point, 2 runs (20 atoms): 30 s (24 k-points) and 36 s (16 k-points, spin-polarised) on 4 vCPUs (Intel Xeon).", "r²SCAN+rVV10 single point (20 atoms, 60 k-points): 8 s on 16 vCPUs (AMD EPYC).", "r²SCAN+rVV10 relaxation, 3 runs (20 atoms): from 18 s (45 k-points, 2 steps) to 54 s (45 k-points, 13 steps) on 16 vCPUs, summing to 94 s.", "r²SCAN+rVV10 single point with band energies, 6 runs (20 atoms, 32 k-points): from 19 s (bands at 8 k-points) to 61 s (bands at 69 k-points) on 16 vCPUs (Intel Xeon), summing to 4.0 min.", "r²SCAN+rVV10+SOC single point with band energies (20 atoms, 24 k-points, bands at 16 k-points): 22 s on 16 vCPUs (AMD EPYC).", "Together these used 1.7 vCPU-hours."]}}